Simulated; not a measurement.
{"formula": "HgRh2Se4", "space_group": "Fd-3m", "property": "point defect", "of": {"defect": "interstitial Hg"}, "method": {"name": "r²SCAN supercell at one k-point, searched from several starting structures in PBEsol, corrected for its size, and set against HSE06's band edges", "program": "VASP 6.6.1, with our DFT code for the band edges and the permittivity, and pydefect 0.10.1 for the correction"}, "notes": ["Charges from +2 to −2 were calculated, in a supercell of 56 atoms whose images lie 10.7 Å apart. There, at one mean-value k-point, away from Γ, VASP relaxed twelve defect structures with PBEsol, and then, with r²SCAN, the best at each charge that the defect held. A relaxation stops, often at its first step in the second functional, once it is predicted to gain under 4 meV more in the first or 8 meV in the second, and that gain is counted. One that runs out of steps may have up to 50 meV left. The size correction (after Kumagai and Oba) uses a static permittivity of 19.0, from our DFT code's perturbation theory with r²SCAN. That functional gives this crystal a direct gap of only 0.50 eV, so the permittivity is a rough one, from a coarse k-mesh that avoids the points of high symmetry."], "caution": "Some of these results are doubtful; see the notes after them.", "values": {"host_band_gap_eV": 0.95, "stable_charges": null, "transition_levels": [{"charges": "+2/+1", "above_valence_band_eV": null, "below_conduction_band_eV": null}, {"charges": "+1/0", "above_valence_band_eV": 0.58, "below_conduction_band_eV": 0.37}], "formation_energy_with_fermi_level_at_valence_band_top_eV": {"+2": null, "+1": 1.51, "0": 2.1, "-1": 3.38, "-2": 4.8}, "formation_energy_with_fermi_level_in_mid_gap_eV": 1.99, "growth_for_these_energies": {"favours_the_defect": "most", "chemical_potentials_from_elements_at_0_K_eV": {"Hg": 0.0}, "in_equilibrium_with": ["elemental Hg"]}, "unpaired_electrons": {"+2": 0, "+1": 1, "0": 0}, "capture_of_a_carrier": {"charge_before": 0, "captures": "hole", "zero_phonon_line_eV": 0.58, "relaxation_energy_eV": 0.06, "mean_phonon_energy_meV": null, "huang_rhys_factor": null, "classical_barrier_to_nonradiative_capture_eV": null, "emission_peak_if_radiative_eV": 0.52, "emission_width_at_300_K_eV": 0.13}}, "structure": {"origin_choice": 2, "cell": {"a": 10.717}, "sites": [["Hg", "8a", 0.125, 0.125, 0.125], ["Rh", "16d", 0.5, 0.5, 0.5], ["Se", "32e", 0.268, 0.268, 0.268]], "relaxed_in": "r²SCAN", "starting_structure": "a calculated one, made by putting other elements into a structure from the Materials Project or the Crystallography Open Database and relaxing it with the learned potential PET-OMat"}, "ground_state": {"method": "r²SCAN", "program": "our DFT code", "energy_above_hull_meV_per_atom": 2, "magnetic_order": "none"}, "notes_on_the_results": {"notes": ["Aligned by the mean electrostatic potential, HSE06's valence-band top lies 0.28 eV below r²SCAN's, and its conduction-band bottom 0.26 eV above r²SCAN's, whose gap is 0.40 eV with the supercell's settings. These values leave out spin–orbit coupling, which narrows the ground state's gap by 0.09 eV. Unless it is said below, a deep level stays put while those edges move, so its depth changes by that edge's shift.", "No negative state was found to be stable in the gap (though the crossing (0/−1) lies only 0.33 eV inside the conduction band).", "At a charge of +2, it has 3 Se at 2.53 to 2.91 Å, 1 Rh at 2.82 Å and 2 Hg at 2.90 Å, and one Se atom has moved 1.0 Å off its site. At a charge of +1, with one unpaired electron and 52% of the atoms' spin on three Rh and one Hg, it has 2 Hg at 2.70 to 2.73 Å and 6 Se at 2.78 to 3.04 Å. At a charge of 0, it has 2 Hg at 2.67 to 2.81 Å and 6 Se at 2.76 to 3.08 Å.", "These energies put the crystal 2 meV per atom above its competing phases of other formulas, which is within the functional's error, so it is taken as level with them, which narrows the chemical potentials' range or fixes them.", "At a charge of 0 the defect can capture a hole from the valence-band top, which frees 0.58 eV. The atoms then move, by 2.8 amu^½ Å in mass-weighted distance, and give 0.06 eV to phonons, so the emission peaks at 0.52 eV. They relax too little within the cell for the phonons' energy to be told from noise, but by a classical estimate the band is 0.13 eV wide at half its height at 300 K. As it came, that energy is 14 meV, for a Huang–Rhys factor of 4.6, which is only for information. The two states' parabolas cross 1.1 eV up, which is the classical barrier to capture without light. Any error in HSE06's gap passes into these energies. With so little relaxation the barrier can't be told from noise either. In our tests in GaN, this method's emission peaks were 0.15 to 0.9 eV too low.", "A separate search, for the crystal's doping limits, found this defect lower, with a formation energy at the valence-band top of 1.23 eV at a charge of +2. So which charges are stable isn't settled, nor is any level or energy that this undercuts.", "These numbers aren't settled, and are only for information. The charges that came out stable are +2, +1 and 0. With the Fermi level at the valence-band top, the formation energy came out at 1.51 eV at a charge of +2. Counted from the valence-band top, the runs put the level (+2/+1) at 0.00 eV.", "At a charge of −1 and −2, where it isn't stable, the last carriers may be the band's own, which only so small a cell holds near the defect. Each charge's spin was chosen at a k-point that splits degenerate levels, and in PBEsol unless another came close there, so a higher one may be the true one. Only its likeliest places were calculated, so a lower one may have been missed. Only the nearest neighbours are listed, so longer bonds may be left out.", "The remaining notes are on the crystal's structure and ground state.", "In r²SCAN, a gap as narrow as this crystal's is often half the real one, or less."], "on_the_method": {"known_error": "This sort of defect wasn't checked systematically, but donors' levels deeper than 0.1 eV were 0.4 eV from measured ones on average, and anion vacancies' 0.6 eV; formation energies were 0.5 eV off for Schottky and Frenkel pairs, nearly all in halides, and a like calculation of neutral oxygen vacancies was 0.8 eV off."}}, "run_times": {"this_property": ["Our DFT code, r²SCAN single point (14 atoms, 3×3×3 k-mesh): 9 s on 4 vCPUs (Intel Xeon).", "Our DFT code, HSE06 single point with band energies (14 atoms, 4×4×4 k-mesh, bands at 2 k-points): 2.0 min on 16 vCPUs (Intel Xeon).", "Our DFT code, HSE06 single point (14 atoms, 4×4×4 k-mesh): 22 s on 16 vCPUs (AMD EPYC).", "Our DFT code, r²SCAN single point with band energies (14 atoms, 4×4×4 k-mesh, bands at 4 k-points): 17 s on 4 vCPUs (Intel Xeon).", "Our DFT code, r²SCAN DFPT permittivity and Born charges with their ground state (14 atoms, 3×3×3 k-mesh): 8.6 min on 4 vCPUs (Intel Xeon).", "Our DFT code, r²SCAN DFPT Γ-point phonons with their ground state (14 atoms, 3×3×3 k-mesh): 14 min on 16 vCPUs (Intel Xeon).", "pydefect, finite-size charge corrections, 16 runs: 2 to 4 s each on 4 vCPUs, summing to 38 s.", "Its runs, timed or not, include those on the perfect crystal, and any on an element, but not those behind its hull of competing phases."]}}